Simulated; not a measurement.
{"formula": "V4O9", "space_group": "Pnma", "property": "magnetic ground state among collinear orders", "method": {"name": "r²SCAN+U (U = 1 eV on V)", "program": "dft", "known_error": "On oxides and halides with a U in our tests, it told rightly whether a magnet has a net moment or is an antiferromagnet in 158 of 184, missed measured ordered moments by 0.3 μB on average, and gave an order to 10 of 11 that really have none."}, "notes": ["The moments are spins alone, and a site's is that within a sphere whose radius is about 0.4 of its atom's shortest bond.", "A label such as V1 counts that element's sites, in the structure's order.", "The polarisation is averaged over about 0.1 eV.", "A U can give moments to a compound with one d electron that really has none, as it does the metal SrVO₃, and VO₂, whose ions really pair."], "caution": "Some of these results are doubtful; see the notes after them.", "values": {"magnetic_order": "ferromagnetic", "kind_of_order_is_decided_in_this_method": false, "net_moment_μB_per_formula_unit": 2.0, "magnetisation_T": 0.15, "site_moments_μB": {"V1": 0.36, "V2": 0.68, "V3": 0.5, "V4": 0.14, "O2": -0.08, "O3": -0.04, "O4": -0.09, "O6": -0.03, "O7": -0.07, "O8": -0.07, "O9": -0.06}, "spin_polarisation_at_fermi_level_percent": 100, "whole_band_gap_of_the_insulating_spin_eV": 3.14, "list_of_orders": [{"order": "parallel spins", "energy_meV_per_magnetic_atom": 0}, {"order": "spins opposed in none of the V2–V3 pairs at 2.98 Å, none of the V1–V3 pairs at 3.08 Å, none of the V2–V3 pairs at 3.55 Å, all of the V1–V2 pairs at 3.59 Å and none of the V1–V1 pairs at 3.62 Å", "energy_meV_per_magnetic_atom": 3.9}, {"order": "spins opposed in all of the V2–V3 pairs at 2.98 Å, none of the V1–V3 pairs at 3.08 Å, none of the V2–V3 pairs at 3.55 Å, none of the V1–V2 pairs at 3.59 Å and none of the V1–V1 pairs at 3.62 Å", "energy_meV_per_magnetic_atom": 10.3}, {"order": "spins opposed in half of the V2–V3 pairs at 2.98 Å, none of the V1–V3 pairs at 3.08 Å, all of the V2–V3 pairs at 3.55 Å, all of the V1–V2 pairs at 3.59 Å and all of the V1–V1 pairs at 3.62 Å (0.2 to 0.6 μB on V)", "energy_meV_per_magnetic_atom": 83}]}, "structure": {"cell": {"a": 17.733, "b": 3.624, "c": 9.398}, "sites": [["V", "4c", 0.0067, 0.25, 0.2292], ["V", "4c", 0.1838, 0.25, 0.0447], ["V", "4c", 0.3334, 0.25, 0.2951], ["V", "4c", 0.4194, 0.25, 0.96], ["O", "4c", 0.0511, 0.25, 0.4501], ["O", "4c", 0.1073, 0.25, 0.1423], ["O", "4c", 0.1558, 0.25, 0.8425], ["O", "4c", 0.2609, 0.25, 0.1851], ["O", "4c", 0.2978, 0.25, 0.4875], ["O", "4c", 0.3338, 0.25, 0.9145], ["O", "4c", 0.4116, 0.25, 0.1564], ["O", "4c", 0.454, 0.25, 0.4089], ["O", "4c", 0.4761, 0.25, 0.7761]], "relaxed_in": "r²SCAN+U (U = 1 eV on V)", "starting_structure": "a measured one from the Crystallography Open Database"}, "ground_state": {"method": "r²SCAN+U", "program": "dft", "energy_above_hull_meV_per_atom": 9}, "notes_on_the_results": {"notes": ["By their coarse meshes of k-points, the list's energies can be several meV off.", "Started from a learned potential's guess instead, DFT relaxes the crystal into another form, with space group Pnma and 11.74 Å³ per atom, which is 3 meV per atom lower. That form is ferromagnetic, with moments of up to 1.00 μB within atomic spheres.", "The magnetic order is undecided, since the lowest states are too close to rank with confidence. One of them has opposed spins and no net moment, and the values are for another. The pairs that O bridges at over 140° are V–O–V at 3.55 to 3.62 Å (142 to 175°).", "This is the lowest state found from 18 collinear starts. The list's distances and energies, per magnetic atom, are from rougher runs with fewer k-points, on the structure relaxed from parallel spins. With the two compared states relaxed and with the full k-points, the best other state lies 3.2 meV per magnetic atom higher. The list leaves out further states, from +10.8 up. The atoms that count as magnetic here are 3/4 of the V.", "The electrons with a U may settle in several states, and this is the lowest that a search found in this cell.", "It is a half-metal, with its gap in the minority spin.", "The crystal comes out as a metal with its U, which suits insulators: a U favours moments, and an order of charges or orbitals that would open a gap can be missed."]}}